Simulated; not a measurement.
{"material": "amorphous Si₁₉As₉Sb₇Se₆₅", "family": "infrared chalcogenide glasses", "design": {"base": "Se", "second": "As", "second_percent": 9, "third": "Sb", "third_percent": 7, "fourth": "Si", "fourth_percent": 19}, "nominal_atomic_percent": {"As": 9.0, "Sb": 7.0, "Se": 65.0, "Si": 19.0}, "method": "One cell of this glass, which learned potentials quenched from the melt and DFT then relaxed. One cell's values scatter about the glass's. The melts were cooled under a load, which was chosen to bring six trial glasses near their measured densities. So fast a quench leaves more disorder than a real glass has, and the composition may really crystallise or unmix. VASP then calculated the cells in r²SCAN+rVV10 at one k-point, without spin. A cell counts as relaxed if no force is over 0.15 eV/Å. A learned potential proposes how the ions follow a strain or a field, and directions in which it slides are pinned. That can leave one cell's modulus a fifth too high. The moduli are Voigt's averages, an upper bound. Neighbours are counted within 0.4 Å of the sum of their covalent radii but not across four-membered rings, and their means are over the atoms. The mean bond length averages each kind of bond's median. The formation energy is from the elements' crystals and molecules, whose runs had their own cutoff and k-meshes, with no correction. The electrons' responses are plain r²SCAN's. The spectrum is of independent electrons on a finer mesh, with the empty bands raised by HSE06's shift. Tauc's line is fitted where α is 100,000 to 400,000 per cm. The index is at 1550 nm, from that spectrum alone. The index leaves out the defects' absorption, below the Tauc gap or under 0.25 eV in r²SCAN. A nearly gapless cell's index can be a fifth from the others'.", "check_against_measurements": {"summary": "Against measurements on chalcogenide films and glasses, this method's mean error, and its root-mean-square error in a change, were: density 3% low and 4% (32 cases, and 1 with no value); Young's modulus 14% low and 20% (32 cases); index 7% high and 11% (18 cases); dielectric constant κ 4% high and 24% (8 cases, and 2 with no value); Tauc gap 22% low and 29% (27 cases). Over amorphous materials of all sorts, they were 1% high and 2% for 50 bond lengths, and 1% high and 13% for 53 coordination numbers. Between like materials the Tauc gap did no better than predicting no change. There were too few cases to judge dielectric constant κ. No formation energy or thermal conductivity was compared.", "properties": {"density": {"bar": "met", "least_change_taken_as_resolved": "10%"}, "Young's modulus": {"bar": "missed, with an error in a change of 20%, against a bar of 13% and 44% for predicting no change", "least_change_taken_as_resolved": "22%"}, "refractive index": {"bar": "missed, with an error in a change of 11%, against a bar of 3.5% and 22% for predicting no change", "least_change_taken_as_resolved": "13%"}, "mean bond length": {"bar": "missed, with an error in a change of 2.7% among films, against a bar of 2% and 22% for predicting no change", "least_change_taken_as_resolved": "4%"}, "mean coordination number": {"bar": "missed, with an error in a change of 13% (15% among films), against a bar of 10% and 69% for predicting no change", "least_change_taken_as_resolved": "17%"}}, "failed": {"Tauc gap, between like materials": "an error in a change of 29%, against a bar of 9% and 24% for predicting no change"}}, "atoms_in_the_cell": {"As": 9, "Sb": 7, "Se": 65, "Si": 19}, "density_g_per_cm3": 3.881, "youngs_modulus_gpa": 12.406, "mean_coordination": 2.56, "mean_bond_length_angstrom": 2.383, "formation_energy_ev_per_atom": -0.283, "bulk_modulus_gpa": 11.405, "shear_modulus_gpa": 4.704, "failures": [], "structure_from_the_learned_potential": {"cubic_cell_side_angstrom": 14.416, "positions_angstrom": {"As": [[1.961, 11.896, 14.099], [0.365, 0.198, 12.697], [9.458, 8.533, 1.361], [11.91, 1.059, 2.123], [1.229, 1.034, 1.655], [6.497, 10.857, 3.269], [0.267, 6.454, 13.1], [7.881, 6.168, 3.025], [14.097, 12.914, 9.089]], "Sb": [[4.744, 9.352, 10.242], [9.437, 13.027, 2.26], [12.25, 1.963, 5.624], [8.897, 10.885, 11.254], [2.735, 14.154, 7.101], [13.312, 8.672, 0.996], [9.231, 4.341, 12.266]], "Se": [[10.776, 9.361, 3.318], [8.852, 6.663, 5.217], [1.516, 4.522, 3.433], [0.41, 3.918, 10.406], [4.507, 2.192, 4.722], [6.627, 12.938, 12.995], [5.883, 0.411, 10.126], [3.096, 7.644, 11.478], [10.078, 9.346, 9.465], [3.058, 5.482, 8.199], [12.809, 0.894, 11.439], [13.359, 2.529, 3.281], [10.158, 3.115, 4.664], [12.503, 6.074, 3.9], [1.883, 0.723, 10.847], [9.223, 6.891, 11.731], [4.274, 3.796, 1.473], [0.752, 11.438, 1.733], [0.109, 12.22, 12.558], [5.528, 8.824, 2.296], [13.766, 4.621, 6.971], [4.991, 12.638, 2.681], [6.132, 6.708, 9.743], [7.361, 3.632, 10.581], [9.78, 6.034, 1.58], [2.735, 14.157, 0.137], [3.648, 11.749, 11.076], [3.934, 9.675, 0.819], [13.675, 14.166, 1.13], [4.798, 12.655, 6.472], [1.14, 7.543, 5.743], [0.165, 8.864, 13.127], [10.836, 9.198, 14.048], [1.041, 7.911, 2.53], [12.908, 11.33, 7.729], [8.095, 0.649, 1.321], [2.939, 10.174, 4.533], [11.581, 5.91, 9.75], [9.167, 1.054, 12.018], [11.784, 13.833, 5.121], [7.204, 3.489, 6.945], [7.459, 3.765, 3.102], [7.952, 0.126, 5.124], [5.832, 2.03, 13.581], [3.77, 3.928, 11.208], [6.537, 9.186, 12.586], [3.296, 9.203, 7.869], [1.956, 13.851, 4.602], [6.192, 5.676, 13.51], [10.563, 12.817, 10.283], [2.371, 6.179, 14.316], [11.239, 2.388, 0.214], [6.99, 11.417, 9.494], [9.889, 1.074, 7.847], [0.107, 7.522, 9.351], [14.046, 0.777, 7.963], [9.35, 11.66, 6.825], [1.604, 12.034, 8.015], [7.849, 11.199, 1.336], [0.751, 2.859, 0.106], [13.064, 6.092, 0.412], [10.98, 3.728, 10.399], [11.861, 8.071, 6.662], [10.691, 13.016, 14.368], [4.844, 5.679, 4.84]], "Si": [[13.473, 6.631, 5.891], [2.214, 9.794, 2.383], [3.662, 12.334, 4.519], [5.686, 12.654, 10.91], [13.7, 5.414, 9.107], [3.973, 5.993, 10.229], [3.712, 4.063, 3.658], [5.8, 3.855, 12.192], [6.127, 3.798, 4.965], [10.883, 7.525, 4.652], [6.984, 7.122, 11.905], [9.816, 13.795, 6.264], [2.083, 4.357, 1.177], [1.929, 7.447, 7.902], [6.897, 0.618, 12.145], [9.772, 0.691, 14.198], [10.798, 11.341, 8.627], [14.409, 1.679, 10.041], [8.762, 2.053, 6.095]]}}, "structure_relaxed_by_dft": {"cubic_cell_side_angstrom": 14.545, "positions_angstrom": {"As": [[1.965, 12.032, 14.196], [0.379, 0.241, 12.832], [9.384, 8.546, 1.494], [12.018, 1.097, 2.108], [1.207, 1.077, 1.701], [6.587, 10.809, 3.152], [0.288, 6.567, 13.344], [7.985, 6.17, 3.191], [14.326, 13.14, 9.19]], "Sb": [[4.722, 9.502, 10.417], [9.526, 13.139, 2.205], [12.402, 1.919, 5.603], [8.996, 11.111, 11.292], [2.758, 14.37, 6.899], [13.096, 8.581, 1.053], [9.241, 4.376, 12.311]], "Se": [[10.572, 9.436, 3.485], [9.054, 6.477, 5.368], [1.604, 4.38, 3.643], [0.314, 4.005, 10.482], [4.675, 2.083, 4.665], [6.706, 13.129, 13.1], [5.921, 0.466, 10.25], [3.024, 7.794, 11.682], [10.248, 9.521, 9.612], [2.995, 5.584, 8.379], [12.941, 0.944, 11.584], [13.472, 2.585, 3.241], [10.312, 3.022, 4.567], [12.654, 6.264, 3.894], [1.886, 0.834, 10.998], [9.207, 6.946, 11.772], [4.341, 3.886, 1.53], [0.83, 11.354, 1.718], [0.114, 12.37, 12.703], [5.631, 8.803, 2.045], [13.805, 4.675, 6.991], [5.095, 12.619, 2.61], [6.045, 6.787, 9.919], [7.291, 3.699, 10.688], [9.85, 6.107, 1.676], [2.692, 14.299, 0.223], [3.704, 11.939, 11.181], [4.098, 9.785, 0.585], [13.829, 14.324, 1.147], [4.775, 12.747, 6.386], [1.086, 7.619, 5.816], [0.007, 8.928, 13.422], [10.911, 9.236, 14.335], [1.567, 7.668, 2.417], [13.105, 11.537, 7.862], [8.203, 0.66, 1.314], [3.083, 10.126, 4.41], [11.573, 5.914, 9.762], [9.204, 1.15, 12.123], [11.989, 13.898, 5.041], [7.372, 3.35, 6.957], [7.549, 3.779, 3.113], [8.131, 0.001, 5.118], [5.835, 2.099, 13.718], [3.691, 4.084, 11.476], [6.598, 9.295, 12.689], [3.137, 9.343, 8.081], [1.965, 13.824, 4.42], [6.23, 5.765, 13.681], [10.647, 13.008, 10.36], [2.301, 6.553, 0.462], [11.35, 2.406, 0.172], [7.02, 11.562, 9.596], [10.139, 1.046, 7.77], [14.533, 7.571, 9.385], [14.176, 0.867, 8.087], [9.558, 11.752, 6.91], [1.714, 12.339, 8.038], [7.977, 11.277, 1.248], [0.83, 3.044, 0.111], [13.144, 6.02, 0.352], [10.948, 3.731, 10.428], [11.937, 8.153, 6.727], [10.809, 13.192, 14.45], [4.94, 5.577, 5.016]], "Si": [[13.554, 6.714, 5.952], [2.473, 9.843, 2.217], [3.705, 12.351, 4.423], [5.748, 12.83, 11.021], [13.708, 5.451, 9.142], [3.885, 6.131, 10.427], [3.841, 4.01, 3.753], [5.783, 3.949, 12.351], [6.265, 3.709, 5.012], [10.947, 7.565, 4.743], [6.983, 7.211, 12.042], [10.047, 13.843, 6.228], [2.128, 4.341, 1.4], [1.862, 7.542, 8.005], [6.925, 0.702, 12.269], [9.851, 0.727, 14.288], [10.991, 11.497, 8.733], [14.522, 1.75, 10.173], [8.938, 1.962, 6.027]]}}, "run_times": ["melt and quench on a learned NEP in LAMMPS, and an anneal on PET-MAD-S 1.6, 6 runs (100 atoms): 1,843 to 1,908 s each on 4 vCPUs (AMD EPYC).", "r²SCAN+rVV10 relaxation in VASP, 6 runs (100 atoms): 409 to 907 s each on 16 vCPUs (AMD EPYC, Intel Xeon).", "r²SCAN response to a field in VASP, 2 runs (100 atoms): 2,083 to 4,744 s each on 16 vCPUs (AMD EPYC).", "r²SCAN+rVV10 force constants in VASP, 2 runs (100 atoms): 744 to 2,122 s each on 16 vCPUs (AMD EPYC).", "r²SCAN+rVV10 elastic constants in VASP, 6 runs (100 atoms): 888 to 1,403 s each on 16 vCPUs (AMD EPYC, Intel Xeon).", "HSE06 levels in VASP, 4 runs (100 atoms): 159 to 1,822 s each on 16 vCPUs (AMD EPYC, Intel Xeon).", "r²SCAN optical spectrum in VASP, 4 runs (100 atoms): 529 to 1,355 s each on 16 vCPUs (AMD EPYC, Intel Xeon).", "r²SCAN response to a field in VASP, with no result, 2 runs: 99 to 112 s each on 16 vCPUs (AMD EPYC)."]}